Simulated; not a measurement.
{"formula": "CsAs2Se3", "space_group": "Pnma", "property": "point defect", "of": {"defect": "As vacancy", "site": ["As", "4c", 0.4852, 0.25, 0.7785]}, "method": {"name": "HSE06 supercell at one k-point, with the atoms held where r²SCAN+rVV10 left them after a search in PBEsol, and corrected for its size", "program": "VASP 6.6.1, with our DFT code for the band gap and the permittivities, and pydefect 0.10.1 for the correction"}, "notes": ["Charges from +3 to −3 were calculated, in a supercell of 96 atoms whose images lie 14.9 Å apart. There, at one mean-value k-point, away from Γ, VASP relaxed 28 defect structures with PBEsol, and then, with r²SCAN+rVV10, the best at each charge that the defect held. A relaxation stops, often at its first step in the second functional, once it is predicted to gain under 4 meV more in the first or 8 meV in the second, and that gain is counted. One that runs out of steps may have up to 50 meV left. The size correction (after Kumagai and Oba) uses a static permittivity of 10.2 to 16.5 by axis. Of three sites it is on the one that is lowest at a charge of +1, by 0.21 and 0.58 eV in PBEsol. Its other charges were started only there, and on another site its levels may differ.", "VASP then ran HSE06 on six of the defect's structures and on the perfect cell, with the atoms held. Those are the states that were stable in r²SCAN or might become so, and the hybrid hasn't tested any other charge. The valence-band top is the perfect cell's highest level, moved by r²SCAN's step from its k-point to the true top, and the gap of 2.1 eV is HSE06's by our DFT code.", "Only the nearest neighbours are listed, so longer bonds may be left out.", "The remaining notes are on the crystal's structure and ground state.", "The gap in r²SCAN+rVV10 is typically 20 to 30% too narrow, by our tests."], "caution": "Some of these results are doubtful; see the notes after them.", "structure": {"cell": {"a": 14.734, "b": 7.474, "c": 13.357}, "sites": [["Cs", "4c", 0.0808, 0.25, 0.0964], ["Cs", "4c", 0.4061, 0.25, 0.0886], ["As", "4c", 0.2896, 0.25, 0.434], ["As", "4c", 0.4852, 0.25, 0.7785], ["As", "8d", 0.2439, 0.5812, 0.2275], ["Se", "4c", 0.0945, 0.25, 0.5936], ["Se", "4c", 0.3918, 0.25, 0.57], ["Se", "8d", 0.1151, 0.5117, 0.3372], ["Se", "8d", 0.1396, 0.0085, 0.8545]], "relaxed_in": "r²SCAN+rVV10", "starting_structure": "a calculated one from the Materials Project"}, "values": {"host_band_gap_eV": 2.08, "stable_charges": null, "transition_levels": [{"charges": "+2/+1", "above_valence_band_eV": 0.04, "below_conduction_band_eV": 2.03}, {"charges": "+1/-1", "above_valence_band_eV": null, "below_conduction_band_eV": null}, {"charges": "-1/-3", "above_valence_band_eV": null, "below_conduction_band_eV": null}]}, "ground_state": {"method": "r²SCAN+rVV10", "program": "our DFT code", "energy_above_hull_meV_per_atom": 0, "magnetic_order": "none"}, "notes_on_the_results": {"notes": ["As the Fermi level rises through the gap, the defect's charge seems to go from +2 to +1, then −1, then −3. (+2/+1) lies 0.04 eV above the valence-band top and 2.03 eV below the conduction-band bottom. (+1/−1) isn't settled: at a charge of 0, its electron might trap itself in so polar a crystal, and no distortion that would trap it was calculated. Whatever that state's energy, the charges +1 and −1 cross 1.11 eV above the valence-band top and 0.97 eV below the conduction-band bottom, so the donor level is at least that deep. The charge of −1 may not be stable at all, since the state at a charge of 0 may lie lower. (−1/−3) isn't settled, and came out 1.54 eV above the valence-band top and 0.54 eV below the conduction-band bottom. It takes more than one electron at once, but there the charge −2 lies 0.02 eV higher, so near that a negative U isn't shown.", "Counting from the valence-band top, the study from r²SCAN+rVV10's energies, in the same gap, has (+2/+1) at 0.10 eV; (+1/−1) unsettled at 0.96 eV; (−1/−3) at 1.35 eV. Not all of that study's levels are settled.", "At a charge of +1, one Se atom nearby moves 2.2 Å, into the empty site, and then has 2 Se at 2.35 to 2.43 Å. At a charge of +2, with one unpaired electron and 63% of the atoms' spin on two Se, one Se atom nearby moves 2.4 Å, into the empty site, and then has 2 Se at 2.30 to 2.41 Å. At a charge of −1, one Se atom nearby moves 1.0 Å towards the site, and then has 1 Se at 2.37 Å and 1 As at 2.48 Å, while 2 other Se atoms move 0.7 Å, and 4 atoms have between them formed 1 Se–Se bond of 2.37 Å and 1 As–Se bond of 2.50 Å. At a charge of −3, its 3 nearest Se (at first 2.35 to 2.44 Å away) move by up to 0.6 Å outwards, and one As and one Se have formed a bond of 2.60 Å.", "That near the valence-band top, and at so high a charge, (+2/+1) may not lie in the gap at all, given the error of the correction for the cell's size.", "The study in r²SCAN has these doubts, which the hybrid hasn't tested. A separate search, for the crystal's doping limits, found this defect lower, with a formation energy at the valence-band top of 1.73 eV at a charge of −1 and 4.68 eV at −3, though perhaps on another site. So a stable charge or a level may be missing or wrong here."], "on_the_method": {"known_error": "This sort of defect wasn't checked systematically, but donors' levels deeper than 0.1 eV were 0.3 eV from measured ones on average, and anion vacancies' 0.5 eV."}}, "run_times": {"this_property": ["Our DFT code, r²SCAN single point, 2 runs (48 atoms): 22 s (12 k-points) and 33 s (45 k-points) on 16 vCPUs (AMD EPYC).", "Our DFT code, r²SCAN single point with band energies, 3 runs (48 atoms): from 36 s (16 k-points, bands at 4 k-points) to 1.9 min (12 k-points, bands at 57 k-points) on 16 vCPUs (AMD EPYC), summing to 4.0 min.", "Our DFT code, HSE06 single point with band energies (48 atoms, 4 k-points, bands at 3 k-points): 1.9 h on 32 vCPUs (AMD EPYC).", "Our DFT code, r²SCAN DFPT Γ-point phonons, permittivity and Born charges with their ground state (48 atoms, 12 k-points, further k-points of its own for the field's response): 8.6 min on 16 vCPUs (AMD EPYC).", "pydefect, finite-size charge corrections, 64 runs: 2 to 7 s each on 4 vCPUs, summing to 3.3 min.", "Its runs, timed or not, include those on the perfect crystal, and the semilocal search for the defect's structures."]}}